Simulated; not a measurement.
{"material": "monolayer SnSe on PdTe₂", "family": "contacts to monolayer semiconductors", "design": {"channel": "SnSe", "contact": "PdTe2", "face": null}, "system": "monolayer SnSe on PdTe₂", "channel": "SnSe", "contact": "PdTe₂", "contact_structure": "1T", "contact_face": "(0001)", "method": "One unstrained sheet on a slab of the contact, relaxed in r²SCAN+rVV10 by our DFT code, with 0.1 eV of Gaussian smearing, from a structure that the learned potential PET-MAD had chosen and relaxed. The free sheet's HSE06 band edges, with spin–orbit shifts from r²SCAN in VASP, are placed by the electrostatic potential at the sheet's innermost atoms. The values are the cells' weighted mean.", "check_against_measurements": {"summary": "Against published spectra of 18 monolayers on clean conductors (such as those of Bruix et al.), hole barriers were 0.20 eV off (root mean square, and 0.64 at worst), and the change from one channel to another 0.13 eV off, while three monolayer transistors' electron barriers (Xing et al. and Liu et al.) were 0.16 to 0.63 eV under the calculated ones. The change from one contact to another is much less sure: in those spectra it was 0.23 eV off, no better than predicting no change (0.20), and in devices, mostly of thicker flakes that were calculated as one sheet, it was 0.34 eV off against 0.42, a gain that rests on one laboratory's series, with only 5 of 14 large calculated changes measured at half their size or more. One more measured contact gave no result, as its relaxation didn't settle. A later comparison, with one spectrum each of MoSSe, WSSe, PtTe₂, phosphorene, arsenene and PbI₂ (such as that of Sakano et al.), was worse: their hole barriers were 0.38 eV off (0.73 for phosphorene), and a change of channel 0.41 eV, against 0.73 for predicting none. Beyond those, only the dichalcogenides of Mo and W, PtSe₂, InSe and GaSe were compared. The other properties, the metallic compounds and most of the other contacts weren't.", "properties": {"electron barrier": {"bar": "missed, with an error of 0.23 eV in a change of contact in spectra, against 0.20 for predicting no change, though it met the bar in devices and, over all the spectra, for a change of channel", "least_change_taken_as_resolved": "0.45 eV"}, "hole barrier": {"bar": "missed, with an error of 0.23 eV in a change of contact in spectra, against 0.20 for predicting no change, though it met the bar in devices and, over all the spectra, for a change of channel", "least_change_taken_as_resolved": "0.45 eV"}}, "failed": {"a barrier's change between two contacts, against spectra": "an error in a change of 0.23 eV, against a bar of 0.40 and 0.20 for predicting no change, though it beat that against devices"}}, "limits": "This is an ideal, clean and static contact to an undoped sheet, unlike a metal that is evaporated straight onto one. The free sheet's edges are moved rigidly, which leaves out the contact's screening of the gap and the mixing of their states. Barriers read from transistors can be far lower. Only pure Fe, Co and Ni have spin, and no charge density wave is looked for, though a contact's free top layer can relax into one. The sheet can shift one thin slab's work function by up to about 0.3 eV.", "definitions": "The electron barrier is the sheet's conduction edge less the Fermi level, and the hole barrier the Fermi level less its valence edge. The spacing is between the two facing planes of atoms. The work of separation parts the two without letting either relax.", "free_sheet": {"structure": "puckered", "lattice_A": [4.163, 4.5], "ionisation_energy_eV": 4.752, "electron_affinity_eV": 3.206}, "values": {"electron_barrier_eV": 1.099, "hole_barrier_eV": 0.446, "work_function_of_slab_underside_eV": 4.808, "vacuum_level_change_on_adding_sheet_eV": -0.354, "rigid_work_of_separation_J_per_m2": 0.417, "spacing_between_outer_planes_A": 3.144}, "cells": [{"contact_thickness": "2 layers", "contact_strains": [0.0279, -0.0377], "area_A2": 56.21, "weight": 1, "values": {"electron_barrier_eV": 1.099, "hole_barrier_eV": 0.446, "work_function_of_slab_underside_eV": 4.808, "vacuum_level_change_on_adding_sheet_eV": -0.354, "rigid_work_of_separation_J_per_m2": 0.417, "spacing_between_outer_planes_A": 3.144}, "largest_force_eV_per_A": 0.018, "structure_from_learned_potential": {"cell_A": [[4.163, 0.0, 0.0], [0.0, 13.501, 0.0], [0.0, 0.0, 28.335]], "symbols": ["Sn", "Sn", "Se", "Se", "Sn", "Sn", "Se", "Se", "Sn", "Sn", "Se", "Se", "Te", "Te", "Te", "Te", "Pd", "Pd", "Pd", "Pd", "Te", "Te", "Te", "Te", "Te", "Te", "Te", "Te", "Pd", "Pd", "Pd", "Pd", "Te", "Te", "Te", "Te"], "positions_A": [[2.2, 5.236, 18.147], [4.29, 7.518, 21.163], [2.212, 5.65, 20.857], [4.3, 7.981, 18.483], [2.22, 9.855, 18.425], [4.306, 12.032, 21.335], [2.224, 10.155, 21.175], [4.31, 12.308, 18.616], [2.236, 14.199, 18.239], [4.285, 16.565, 21.108], [2.212, 14.681, 20.906], [4.28, 16.865, 18.399], [2.094, 9.873, 15.151], [0.009, 6.465, 15.087], [2.095, 3.162, 15.099], [0.013, -0.168, 15.145], [0.011, 8.812, 13.759], [2.093, 5.444, 13.684], [0.012, 2.095, 13.723], [2.097, 12.214, 13.796], [2.092, 7.772, 12.35], [0.014, 4.383, 12.311], [2.097, 0.993, 12.37], [0.02, 11.137, 12.411], [2.082, 10.126, 9.769], [0.0, 6.75, 9.769], [2.082, 3.375, 9.769], [0.0, 0.0, 9.769], [0.0, 9.0, 8.397], [2.082, 5.625, 8.397], [0.0, 2.25, 8.397], [2.082, 12.376, 8.397], [2.082, 7.875, 7.0], [0.0, 4.5, 7.0], [2.082, 1.125, 7.0], [0.0, 11.251, 7.0]]}, "structure_after_dft": {"cell_A": [[4.163, 0.0, 0.0], [0.0, 13.501, 0.0], [0.0, 0.0, 28.335]], "symbols": ["Sn", "Sn", "Se", "Se", "Sn", "Sn", "Se", "Se", "Sn", "Sn", "Se", "Se", "Te", "Te", "Te", "Te", "Pd", "Pd", "Pd", "Pd", "Te", "Te", "Te", "Te", "Te", "Te", "Te", "Te", "Pd", "Pd", "Pd", "Pd", "Te", "Te", "Te", "Te"], "positions_A": [[2.202, 5.236, 18.081], [4.295, 7.502, 21.097], [2.212, 5.648, 20.785], [4.3, 7.988, 18.437], [2.218, 9.863, 18.373], [4.296, 12.049, 21.269], [2.214, 10.18, 21.102], [4.296, 12.349, 18.56], [2.215, 14.224, 18.195], [4.288, 16.558, 21.081], [2.208, 14.685, 20.867], [4.282, 16.859, 18.384], [2.084, 9.872, 15.088], [0.004, 6.472, 15.046], [2.095, 3.16, 15.067], [0.008, -0.213, 15.09], [0.002, 8.802, 13.691], [2.089, 5.433, 13.642], [0.01, 2.079, 13.691], [2.09, 12.204, 13.71], [2.08, 7.741, 12.313], [0.008, 4.356, 12.298], [2.092, 0.986, 12.346], [0.009, 11.111, 12.352], [2.082, 10.126, 9.851], [0.0, 6.75, 9.851], [2.082, 3.375, 9.851], [0.0, 0.0, 9.851], [0.0, 9.0, 8.495], [2.082, 5.625, 8.495], [0.0, 2.25, 8.495], [2.082, 12.376, 8.495], [2.082, 7.875, 7.105], [0.0, 4.5, 7.105], [2.082, 1.125, 7.105], [0.0, 11.251, 7.105]]}}], "run_times": ["starting structure from the learned potential PET-MAD (36 atoms): 30 s on 16 vCPUs (AMD EPYC).", "r²SCAN+rVV10 relaxation in our DFT code (36 atoms): 139 s on 16 vCPUs (AMD EPYC).", "r²SCAN+rVV10 single point in our DFT code (36 atoms): 136 s on 16 vCPUs (AMD EPYC).", "r²SCAN+rVV10 single points on the whole and its two parts in our DFT code (36 atoms): 174 s on 16 vCPUs (Intel Xeon)."]}